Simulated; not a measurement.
{"title": "S in place of P, by its depth in InP(001)-2×4 with mixed dimers", "sort": "surface segregation", "process": "epitaxy on InP from the vapour, or its doping, pretreatment or contamination", "equation": "S (deep) + P (shallow) → S (shallow) + P (deep)", "surface": "InP(001)-2×4 with mixed dimers: one In–P dimer on a whole layer of paired In atoms. It is clean.", "series": [{"series": "surface segregation, as the dopant changes (its sublattice: anion sites; crystal: InP; face: (001)-2×4 with mixed dimers; cover: none)", "what_changes": "the dopant", "here": "S"}, {"series": "surface segregation, as the face changes (dopant: S; its sublattice: anion sites; crystal: InP; cover: none)", "what_changes": "the face", "here": "(001)-2×4 with mixed dimers"}], "method": {"slab": "The slab has 11 atomic layers, and was built at the bulk's r²SCAN+rVV10 lattice constants. Its lowest two layers are held, as is the underside's ending of H on three dangling bonds in four. The top's reconstruction and cover were chosen, and weren't tested against others. The dopant was relaxed from the lattice's sites, and from those with four neighbours in the lattice also with one bond stretched. No other form, such as an interstitial, was searched for. For this record DFT relaxed all but the 56 held atoms of the slab's 188 (In₈₂P₈₁H₂₄S), in a periodic cell of 16.65 by 16.65 Å at 90° (2.77 nm²) that is 27.5 Å high.", "dft": "Plane-wave PAW DFT in our DFT code, with a cutoff of 510 eV (around which the plane waves fade out), the single k-point (0.25, 0.25), Gaussian smearing of 0.02 eV and a dipole correction. Structures were converged on r²SCAN+rVV10's own forces, to 0.03 eV/Å unless a doubt says otherwise, by our optimiser, in which a learned potential only chooses the next point. Each energy is then a single point with a search for lower electronic states, magnetic ones included. The values in HSE06-D3(BJ), rev-vdW-DF2 and RPBE are such single points on r²SCAN+rVV10's structures, and not those methods' own minima or saddles. RPBE has no dispersion term, so can put a state that dispersion binds, as it does a large adsorbed molecule, far too high.", "search": "Each slab was relaxed by DFT from the built lattice, with no search for rebuilt forms, so a lower form may exist.", "warnings": "The optimiser's points go through the program's interface for dynamics, which can warn of a trajectory's energy whenever the search jumps to an unrelated structure. A real change of electronic state at a given structure shows against its single point, and is then listed as a doubt."}, "known_errors": ["This sort of step missed our check against measurements. Against 6 measured segregation enthalpies on Si(001) and Ge(001), r²SCAN+rVV10 was off by 0.29 eV on average (53% of their mean size), and too low in 4. On the same structures the error was 0.30 eV (53%) in HSE06-D3(BJ), 0.26 eV (47%) in rev-vdW-DF2, 0.28 eV (51%) in RPBE. Of 9 differences over 0.3 eV between those cases, r²SCAN+rVV10 had the right sign in 8, and was off by 0.39 eV (72%) on average. The references are all one laboratory's, from growth that may not have reached equilibrium, and no compound was checked.", "On our structures, mostly of non-metals, VASP's single points repeated 133 of r²SCAN+rVV10's barriers to 0.008 eV on average (1% of their mean size), and 159 reaction energies to 0.012 eV (1%). A finer k-mesh moved such values by under 0.01 eV on average (under 1%), and by 0.17 eV at most.", "Segregation energies can depend more on the k-mesh than that average, where the dopant gives a carrier. A dopant can also give its carrier to the surface's own states, and its energy then needn't have levelled off by the deep reference's layer.", "Energies are electronic ones, extrapolated to no smearing, with no zero-point, thermal or entropy terms and no spin–orbit coupling. They hold for this slab and coverage, and the slab's size wasn't varied for this case."], "doubts": ["Some of these results are doubtful; see the notes after them."], "values": [{"quantity": "segregation energy to the top atomic layer", "definition": "The neutral slab's energy with the S atom there, less that with it in the seventh atomic layer, so it's negative where the shallower site is favoured. There is one S atom to 277 Å² of the face, so neither state is the dilute bulk's. Where a layer has several such sites, the lowest counts.", "eV": {"r²SCAN+rVV10": -0.68, "HSE06-D3(BJ)": -0.77, "rev-vdW-DF2": -0.52, "RPBE": -0.45}, "agreement": "The slab's 3 methods with dispersion agree on the sign, and span 0.25 eV, or 37% of r²SCAN+rVV10's value. RPBE, without dispersion, has the same sign as r²SCAN+rVV10."}, {"quantity": "segregation energy to the third atomic layer", "definition": "As for the value before, at this site.", "eV": {"r²SCAN+rVV10": -0.58, "HSE06-D3(BJ)": -0.63, "rev-vdW-DF2": -0.49, "RPBE": -0.46}, "agreement": "The slab's 3 methods with dispersion agree on the sign, and span 0.14 eV, or 24% of r²SCAN+rVV10's value. RPBE, without dispersion, has the same sign as r²SCAN+rVV10."}, {"quantity": "segregation energy to the fifth atomic layer", "definition": "As for the value before, at this site.", "eV": {"r²SCAN+rVV10": -0.17, "HSE06-D3(BJ)": -0.17, "rev-vdW-DF2": -0.15, "RPBE": -0.14}, "agreement": "The slab's 3 methods with dispersion agree on the sign, and span 0.02 eV, or 12% of r²SCAN+rVV10's value. RPBE, without dispersion, has the same sign as r²SCAN+rVV10."}], "states": {"about": "All of these are r²SCAN+rVV10's, unless a key names another method. An atom's number is its place in the cell, and a bonded neighbour is any atom within about 1.3 times the sum of the covalent radii, which at a saddle can be a mere contact. Atoms' moments are Hirshfeld's. A slab's gap and edges are those of the whole thin slab at its k-points, surface states and underside included, so they aren't the material's own. Those points omit Γ, so they can overstate even the slab's gap, and serve only to compare states. The dipole is the whole cell's, and is positive where its positive end is on top.", "each": [{"state": "S in the top atomic layer", "formula": "In₈₂P₈₁H₂₄S", "forms_relaxed_by_dft": 1, "bonded_neighbours_Å": {"S3": "In14 2.54, In2 2.57, In15 2.67"}, "bader_charges_e": {"S3": -0.95}, "moments_muB": {"cell": 1.0, "In16": 0.39, "In15": 0.2}, "gap_eV": {"r²SCAN+rVV10": 0.65, "HSE06-D3(BJ)": 0.84}, "band_edges_from_the_vacuum_eV": {"r²SCAN+rVV10": {"highest_filled": -4.02, "lowest_empty": -3.37}, "HSE06-D3(BJ)": {"highest_filled": -4.0, "lowest_empty": -3.16}}, "dipole_e_Å": 0.32, "positions_Å": "In2 8.43 7.30 21.25; S3 8.38 9.86 21.41; In14 6.37 10.32 19.91; In15 10.64 10.32 20.07"}, {"state": "S in the third atomic layer", "formula": "In₈₂P₈₁H₂₄S", "forms_relaxed_by_dft": 8, "bonded_neighbours_Å": {"S30": "In47 2.56, In46 2.57, In14 2.70, In10 2.73"}, "bader_charges_e": {"S30": -1.03}, "moments_muB": {"cell": 1.0, "In13": 0.42, "In14": 0.17}, "gap_eV": {"r²SCAN+rVV10": 0.65, "HSE06-D3(BJ)": 0.84}, "band_edges_from_the_vacuum_eV": {"r²SCAN+rVV10": {"highest_filled": -4.06, "lowest_empty": -3.42}, "HSE06-D3(BJ)": {"highest_filled": -4.05, "lowest_empty": -3.21}}, "dipole_e_Å": 0.17, "positions_Å": "In10 6.02 6.29 20.28; In14 6.21 10.36 20.20; S30 6.31 8.30 18.45; In46 4.12 8.36 17.11; In47 8.45 8.32 17.05"}, {"state": "S in the fifth atomic layer", "formula": "In₈₂P₈₁H₂₄S", "forms_relaxed_by_dft": 6, "bonded_neighbours_Å": {"S59": "In74 2.60, In75 2.61, In43 2.63, In47 2.65"}, "bader_charges_e": {"S59": -1.0}, "moments_muB": {"cell": 1.0, "In16": 0.36, "In15": 0.18}, "gap_eV": {"r²SCAN+rVV10": 0.45, "HSE06-D3(BJ)": 0.61}, "band_edges_from_the_vacuum_eV": {"r²SCAN+rVV10": {"highest_filled": -3.92, "lowest_empty": -3.47}, "HSE06-D3(BJ)": {"highest_filled": -3.87, "lowest_empty": -3.26}}, "dipole_e_Å": -0.05, "positions_Å": "In43 8.40 4.15 17.26; In47 8.41 8.38 17.19; S59 8.39 6.22 15.64; In74 6.22 6.22 14.20; In75 10.57 6.25 14.21"}, {"state": "S in the seventh atomic layer", "formula": "In₈₂P₈₁H₂₄S", "forms_relaxed_by_dft": 4, "bonded_neighbours_Å": {"S94": "In110 2.61, In111 2.63, In74 2.65, In78 2.66"}, "bader_charges_e": {"S94": -1.0}, "moments_muB": {"cell": 1.0, "In13": 0.38, "In14": 0.19}, "gap_eV": {"r²SCAN+rVV10": 0.53, "HSE06-D3(BJ)": 0.71}, "band_edges_from_the_vacuum_eV": {"r²SCAN+rVV10": {"highest_filled": -3.95, "lowest_empty": -3.42}, "HSE06-D3(BJ)": {"highest_filled": -3.91, "lowest_empty": -3.21}}, "dipole_e_Å": -0.29, "positions_Å": "In74 6.28 6.15 14.32; In78 6.31 10.51 14.34; S94 6.32 8.33 12.82; In110 4.16 8.32 11.36; In111 8.45 8.32 11.27"}]}, "notes_on_the_results": {"doubts": ["As DFT relaxed the state “S in the fifth atomic layer”, In47–S59 formed.", "In the deep reference the dopant's carrier lies mostly on atoms of the surface. So that is no neutral dopant in the bulk, and each value depends on the reference's depth, through the two charges' attraction."]}, "run_times": ["r²SCAN+rVV10 relaxation in our DFT code, with the learned potential PET-MAD choosing the steps, 19 runs (188 atoms): 1,142 to 6,293 s each on 32 vCPUs (AMD EPYC, Intel Xeon).", "r²SCAN+rVV10 single point in our DFT code, with a search for lower electronic states, 19 runs (188 atoms): 298 to 1,041 s each on 32 vCPUs (AMD EPYC, Intel Xeon).", "rev-vdW-DF2 single point in our DFT code, with a search for lower electronic states, 4 runs (188 atoms): 252 to 1,048 s each on 32 vCPUs (AMD EPYC, AMD EPYC 9755, Intel Xeon).", "RPBE single point in our DFT code, with a search for lower electronic states, 4 runs (188 atoms): 233 to 581 s each on 32 vCPUs (AMD EPYC, Intel Xeon).", "HSE06-D3(BJ) single point in our DFT code, with a search for lower electronic states, 4 runs (188 atoms): 45 to 49 s each on one H100."]}